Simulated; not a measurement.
{"formula": "La8GaAl7O24", "space_group": "Pm-3m", "property": "orbital make-up of the electronic states", "method": {"name": "r²SCAN, with Löwdin's projections of the states", "program": "our DFT code", "known_error": "In our tests on 61 crystals, our DFT code and VASP agreed within 0.05 eV on a centre and 1 point on a share nine times in ten, but another choice of orbitals often changes a share by 10 to 60% of itself, and typically moves a centre by 0.1 eV, or by 0.3 for an early metal's d and 0.7 for a metal's p."}, "notes": ["Our DFT code projects the states on free atoms' orbitals, made orthogonal by Löwdin's method, and our own script averages over energy, so counts and shares are approximate.", "A shell's centre is the mean energy of the middle 80% of its filled states, over all its element's atoms, and its marks are the means around their 10% and 90% points. Its count includes its share of the bonds, so a formally empty shell has one too.", "What a shell has below the lowest energy that is counted, as in the 2s bands of N, O and F, is left out, so its count can be short.", "Energies are from the valence-band top, and states are counted down to −12 eV, or −17 for Ga 4s. A shell may have gaps between its marks, so its centre is a mean and needn't be a level. Weight in a distant band can pull a mark far out, and the centre too.", "The shares of the highest filled and the lowest empty state are means over any states that are degenerate with them. Those within 0.3 eV can differ, since a flatter band nearby can outweigh that state.", "The rest of the states lies in shells that aren't named, such as most elements' outer s, or in no orbital, as between the atoms. Most metals' empty p shells aren't projected on, so their neighbours' counts and shares take in part of that weight.", "The d shell of La is wide enough to take in part of the neighbours' states, so its weight in the filled states can be too high.", "The f shell of La is empty in the free atom, so its count is mixed in from other states, and its weight in the filled states depends much on the projection.", "r²SCAN puts the empty f levels of La too low, so their share of the lowest empty states can be too high.", "The remaining notes are on the crystal's structure and ground state.", "The gap in r²SCAN is typically 20 to 30% too narrow, by our tests."], "values": {"filled_shells": {"La 5d": {"electrons_per_atom": 1.1, "centre_eV": -2.6, "lower_mark_eV": -4.7, "upper_mark_eV": -0.9}, "La 4f": {"electrons_per_atom": 0.2, "centre_eV": -1.61, "lower_mark_eV": -4.0, "upper_mark_eV": -0.4}, "Ga 4s": {"electrons_per_atom": 0.4, "centre_eV": -6.52, "lower_mark_eV": -7.4, "upper_mark_eV": -3.8}, "Ga 4p": {"electrons_per_atom": 0.7, "centre_eV": -4.15, "lower_mark_eV": -5.7, "upper_mark_eV": -2.1}, "Al 3p": {"electrons_per_atom": 0.6, "centre_eV": -3.92, "lower_mark_eV": -5.5, "upper_mark_eV": -1.9}, "O 2p": {"electrons_per_atom": 5.0, "centre_eV": -2.17, "lower_mark_eV": -4.8, "upper_mark_eV": -0.5}}, "shares_within_0.3_eV_of_the_valence_band_top_percent": {"O 2p": 94, "La 5d": 2, "La 4f": 2, "the rest": 2}, "shares_within_0.3_eV_of_the_conduction_band_bottom_percent": {"La 5d": 84, "La 4f": 8, "O 2p": 1, "the rest": 7}, "shares_of_the_highest_filled_state_percent": {"O 2p": 94, "La 4f": 5, "the rest": 1}, "shares_of_the_lowest_empty_state_percent": {"La 5d": 92, "the rest": 8}}, "structure": {"cell": {"a": 7.597}, "sites": [["La", "8g", 0.2506, 0.2506, 0.2506], ["Ga", "1a", 0, 0, 0], ["Al", "1b", 0.5, 0.5, 0.5], ["Al", "3c", 0, 0.5, 0.5], ["Al", "3d", 0.5, 0, 0], ["O", "6e", 0.2553, 0, 0], ["O", "6f", 0.2504, 0.5, 0.5], ["O", "12h", 0.2507, 0.5, 0]], "relaxed_in": "r²SCAN", "starting_structure": "a calculated one from the Materials Project"}, "ground_state": {"method": "r²SCAN", "program": "our DFT code", "energy_above_hull_meV_per_atom": 8, "magnetic_order": "none"}, "run_times": {"this_property": ["Our DFT code, r²SCAN single point with density of states (40 atoms, 4×4×4 k-mesh, 8×8×8 k-mesh for the density of states): 33 s on 16 vCPUs (AMD EPYC)."]}}